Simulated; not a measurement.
{"formula": "Hf3Pd4Bi2Sb2", "space_group": "I-42m", "property": "refractive index and optical absorption", "method": {"name": "r²SCAN by independent particles, moved to HSE06's gap, without excitons, local fields, phonons or spin–orbit coupling", "program": "dft", "known_error": "In our tests on 54 crystals with direct gaps over 1.2 eV, it missed the refractive index measured below the gap by 3% on average, while Abbe numbers were about a quarter too high, and absorption near the edge was often only half the measured."}, "notes": ["If p, d or f levels of Bi and Sb form a band edge, spin–orbit coupling mixes them, which can brighten a weak or forbidden transition, though not one that parity forbids.", "The onsets share the error of HSE06's gap. In our tests on nine compounds of Pd, Pt or Ir without moments, none an oxide, fluoride or chloride, HSE06 missed the measured gap by 0.3 eV on average, either way.", "Coordinates of k are in the reciprocal axes of the conventional cell.", "The remaining notes are on the crystal's structure and ground state.", "Without spin–orbit coupling, the gap in r²SCAN of a compound of Pb, Bi or Po can be far wider than the real one, as it is in PbTe and Bi₂Te₃."], "caution": "Some of these results are doubtful; see the notes after them.", "values": {"refractive_index_at_long_wavelengths": 4.24, "electronic_permittivity": 18.0, "refractive_index_at_589_nm": 5.18, "refractive_index_at_589_nm_by_polarisation": {"across c": 5.15, "along c": 5.29}, "birefringence_at_long_wavelengths": 0.025, "birefringence_at_589_nm": 0.138, "abbe_number": null, "onset_of_direct_absorption_at_1_per_μm_eV": 1.27, "onset_above_band_gap_eV": 0.83, "onset_of_direct_absorption_at_10_per_μm_eV": 1.49, "direct_absorption_at_589_nm_per_μm": 50, "efficiency_of_an_ideal_solar_cell_0.5_μm_thick_by_direct_absorption_percent": 6.3}, "structure": {"cell": {"a": 6.366, "c": 12.676}, "sites": [["Hf", "2a", 0, 0, 0], ["Hf", "4d", 0, 0.5, 0.25], ["Pd", "8i", 0.2375, 0.2375, 0.1334], ["Bi", "4c", 0, 0.5, 0], ["Sb", "4e", 0, 0, 0.2608]], "relaxed_in": "r²SCAN", "starting_structure": "a calculated one from the Open Quantum Materials Database"}, "ground_state": {"method": "r²SCAN", "program": "dft", "energy_above_hull_meV_per_atom": 0, "magnetic_order": "none"}, "notes_on_the_results": {"notes": ["Every transition is moved up by 0.16 eV, which makes the least direct gap 1.20 eV, as in HSE06. The band gap in HSE06 is 0.45 eV, and without phonons nothing is absorbed between the two.", "The transition across r²SCAN's least direct gap, at a point near k = (0.13, 0.13, 0), is weak: its Kane energy 2|p|²/m is 0.17 eV, as a mean over polarisations (0.25 across c and 0.00 along c). The first transition at that point whose mean Kane energy is 1 eV or more lies 0.33 eV higher.", "The polarisations' onsets lie close together: their spread, from where one reaches 1 per μm to where all do, is 0.04 eV.", "Up to 8 eV, the mean ε₂, smoothed by 0.1 eV, has a peak of 23 at 2.2 eV.", "Light of 589 nm lies above the direct gap, so the index there is the real part of a complex one, which we haven't tested and which can change fast with the wavelength. The mean index doesn't rise from 656 nm to 486, where it is 5.25 and 4.42, so it has no Abbe number.", "Sunlight (AM1.5G) offers 66.8 mA/cm² above the band gap of 0.45 eV, of which a film 500 nm thick on a mirror, with no reflection at its front, absorbs 37.1 by direct transitions. With only the radiative loss of a perfect absorber with that gap, a film's efficiency would be 6.3%. With so indirect a gap a real film also absorbs with a phonon's help, as silicon does, and could be far more efficient.", "Spin–orbit coupling, which is left out, narrows the least direct gap by 0.05 eV, and may move the onsets by as much."]}, "run_times": {"this_property": ["HSE06 single point with band energies (11 atoms, 75 k-points, bands at 7 k-points): 57 s on 16 vCPUs (AMD EPYC).", "r²SCAN single point with independent-particle optics (11 atoms, 147 k-points, 188 bands, k·p interpolation between the k-points): 2.4 min on 4 vCPUs (AMD EPYC).", "r²SCAN single point with independent-particle optics (11 atoms, 147 k-points, 1 k-point for the optics, 52 empty bands): 63 s on 4 vCPUs (AMD EPYC).", "Together these used 29 vCPU-minutes."]}}